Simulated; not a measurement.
{"formula": "Ti2CoNi", "space_group": "P4/mmm", "property": "magnetocrystalline anisotropy and orbital moments", "method": {"name": "r²SCAN with spin–orbit coupling, in the projected form, by second variation, summed by tetrahedra", "program": "dft", "known_error": "On 20 ferromagnetic metals in our tests, given their measured structures and orders, it had the measured easy direction for 16 and the anisotropy constant within a factor of two for 10, but another order can reverse its sign. r²SCAN has no unique form for spins that can tilt. On 60 random magnets with small cells, in the DFT code but with smearing, older PAW data and coarser k-meshes, the spin–orbit part in its multicollinear form, which we trust less, differed from the projected form's by a median of 21%, and had the other sign for 6. In the projected form, second variation came within 10% of self-consistent runs for 56 of the 58 of those that had both."}, "notes": ["The anisotropy is for 0 K, and includes the dipolar energy. We haven't tested the orbital moments against measurements.", "The remaining notes are on the crystal's structure and ground state.", "r²SCAN puts the magnetic metals Cr, Fe and Co too low in energy beside many of their compounds, so one that has been made can seem unstable, most of all where that element is among its competing phases.", "r²SCAN can give a metal moments that are too large, or that the real one lacks, and can choose the wrong order."], "caution": "The crystal's structure or ground state is in some doubt; see the notes after the results.", "values": {"anisotropy_constant_MJ_per_m3": -0.085, "anisotropy_energy_meV_per_magnetic_atom": -0.028, "easy_plane_at_right_angles_to": "c", "direction_is_clear_of_the_k_point_error": true, "orbital_moments_μB": {"spins along c": {"Ti": -0.006, "Co": 0.045}, "spins along a": {"Ti": -0.005, "Co": 0.045}}}, "structure": {"cell": {"a": 2.985, "c": 5.997}, "sites": [["Ti", "2g", 0, 0, 0.2487], ["Co", "1c", 0.5, 0.5, 0], ["Ni", "1d", 0.5, 0.5, 0.5]], "relaxed_in": "r²SCAN", "starting_structure": "a calculated one from the Materials Project"}, "ground_state": {"method": "r²SCAN", "program": "dft", "energy_above_hull_meV_per_atom": 39, "magnetic_order": "antiferromagnetic"}, "notes_on_the_results": {"notes": ["In the calculated order, spins are parallel out to 5.97 Å, and opposed in all of the Co–Co pairs at 6.00 Å and in none at 6.67 Å. The real crystal's pattern can be another.", "Spin–orbit coupling is added to the collinear state by second variation. In r²SCAN the spin moments within atomic spheres are Ti ±0.17, Co ±1.49 μB.", "The spins lie in the plane at right angles to c. Along c they cost 0.0283 meV per magnetic atom more, so K = −0.085 MJ/m³, to within about 0.010 from the k-points and how they are summed.", "In meV per magnetic atom, the energy along a less that along c is made of −0.0087 from spin–orbit coupling in second variation with smearing, −0.0021 from removing the smearing and −0.0175 from the dipolar fields between the atoms (without a sample's shape). Half the change in each element's spin–orbit energy is Ti +0.0029, Co −0.0114, Ni −0.0004. That splits what two elements cause together equally between them, and would add up to the first part if second order were exact.", "Orbital moments are means over a site's atoms, projected on orthogonalised (Löwdin) atomic orbitals, in second variation, and positive where parallel to the atom's spin.", "The dipolar part is summed over the spin density of the run without spin–orbit coupling. It leaves out each atom's field on itself, taking an atom to be all the points that lie nearest to it. With touching spheres as the atoms, it would be −0.0174 meV per magnetic atom, in place of −0.0175.", "In its projected form, r²SCAN sees the spin density only along the direction that is being tested, so a tilt of the spins away from that direction has no exchange field.", "The finest k-mesh has 3,200 points. The directions' energies are summed on it by tetrahedra, which have no smearing but converge more slowly with the k-mesh. The density, the spin and orbital moments and the elements' shares have a Gaussian smearing of 0.1 eV. The PAW data and the cutoff, of 561 eV, are the defaults of the DFT code.", "The remaining notes are on the crystal's structure and ground state.", "Against the structure on which the magnetic orders were first compared, the lowest one's relaxation strains the crystal by up to 1.8%."]}, "run_times": {"this_property": ["r²SCAN single point (8 atoms, 400 k-points, spin-polarised): 26 s on 4 vCPUs (Intel Xeon).", "NumPy and SciPy, dipolar sum over the spin density: 5 s on 4 vCPUs (Intel Xeon).", "r²SCAN single point with force-theorem magnetic anisotropy, continued from the converged state (8 atoms, 400 k-points, 3,200-point k-mesh for the non-self-consistent bands, spin-polarised): 3.3 min on 4 vCPUs (Intel Xeon).", "Together these used 15 vCPU-minutes."]}}